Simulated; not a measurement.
{"formula": "Na2BeSe2", "space_group": "Ibam", "property": "refractive index and optical absorption", "method": {"name": "r²SCAN by independent particles, moved to HSE06's gap, without excitons, local fields, phonons or spin–orbit coupling", "program": "dft", "known_error": "In our tests on 54 crystals with direct gaps over 1.2 eV, it missed the refractive index measured below the gap by 3% on average, while Abbe numbers were about a quarter too high, and absorption near the edge was often only half the measured."}, "notes": ["The onsets share the error of HSE06's gap. In our tests on 150 semiconductors to which it gave 1 to 4 eV, HSE06 missed the measured gap by 0.3 eV on average, and was up to about 1 eV too narrow in ionic ones.", "The remaining notes are on the crystal's structure and ground state.", "The gap in r²SCAN is typically 20 to 30% too narrow, by our tests."], "values": {"refractive_index_at_long_wavelengths": 2.11, "electronic_permittivity": 4.47, "refractive_index_at_589_nm": 2.2, "refractive_index_at_589_nm_by_polarisation": {"along a": 2.18, "along b": 2.17, "along c": 2.25}, "birefringence_at_long_wavelengths": 0.07, "birefringence_at_589_nm": 0.079, "abbe_number": 18, "onset_of_direct_absorption_at_1_per_μm_eV": 3.92, "onset_above_band_gap_eV": 0.12, "onset_of_direct_absorption_at_10_per_μm_eV": 4.55, "direct_absorption_at_589_nm_per_μm": 0, "efficiency_of_an_ideal_solar_cell_0.5_μm_thick_by_direct_absorption_percent": 0.1}, "structure": {"cell": {"a": 6.21, "b": 11.691, "c": 5.802}, "sites": [["Na", "8j", 0.1722, 0.3577, 0], ["Be", "4a", 0, 0, 0.25], ["Se", "8j", 0.1962, 0.1073, 0]], "relaxed_in": "r²SCAN", "starting_structure": "a calculated one, made by putting other elements into a structure from the Materials Project or the Crystallography Open Database and relaxing it with the learned potential PET-OMat"}, "ground_state": {"method": "r²SCAN", "program": "dft", "energy_above_hull_meV_per_atom": 0, "magnetic_order": "none"}, "notes_on_the_results": {"notes": ["Every transition is moved up by 0.25 eV, which makes the least direct gap 3.89 eV, as in HSE06. The band gap in HSE06 is 3.80 eV, and without phonons nothing is absorbed between the two.", "The transition across r²SCAN's least direct gap, at Γ, is allowed: its Kane energy 2|p|²/m is 11.63 eV, as a mean over polarisations (12 along a, 12 along b and 11 along c). That is summed over the 3 transitions within about 0.03 eV of the lowest.", "The polarisations' onsets lie close together: their spread, from where one reaches 1 per μm to where all do, is 0.03 eV.", "Up to 11 eV, the mean ε₂, smoothed by 0.1 eV, has a peak of 9.5 at 6.6 eV."]}, "run_times": {"this_property": ["HSE06 single point with band energies (10 atoms, 32 k-points, bands at 5 k-points): 30 s on 16 vCPUs (AMD EPYC).", "r²SCAN single point with independent-particle optics (10 atoms, 75 k-points, 93 bands, k·p interpolation between the k-points): 26 s on 4 vCPUs (AMD EPYC).", "r²SCAN single point with independent-particle optics (10 atoms, 75 k-points, 1 k-point for the optics, 22 empty bands): 7 s on 4 vCPUs (AMD EPYC).", "Together these used 10 vCPU-minutes."]}}